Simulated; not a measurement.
{"formula": "(SeBr3)(IBr2)", "space_group": "P-1", "property": "electric field gradients and quadrupole couplings", "method": {"name": "r²SCAN+rVV10", "program": "dft", "known_error": "In our tests on 74 crystals, 83 quadrupole couplings of various elements lay typically 10% from the measured ones, and within 25% four times in five, though small ones can be far off."}, "notes": ["The gradients are for atoms at rest. Vzz is the tensor's principal value of largest size. A coupling is the size of eQVzz/h, for the isotope's tabulated quadrupole moment Q (Stone, IAEA, INDC(NDS)-0833, 2021). A site's number counts its element's sites in the structure's order.", "Spin–orbit coupling is left out, which can move the gradients at and beside I. In our tests it moved some heavy elements' by next to nothing, and Bi's in Bi₂Se₃ by over half.", "The remaining notes are on the crystal's structure and ground state.", "With spin–orbit coupling a gap in r²SCAN+rVV10 is usually too narrow, so it needn't be nearer the real one than the gap without."], "caution": "The crystal's structure or ground state is in some doubt; see the notes after the results.", "structure": {"cell": {"a": 5.989, "b": 9.537, "c": 10.335, "alpha": 107.5, "beta": 77.2, "gamma": 69.2}, "sites": [["Se", "2i", 0.2646, 0.2345, 0.8672], ["I", "1a", 0, 0, 0], ["I", "1g", 0, 0.5, 0.5], ["Br", "2i", 0.1747, 0.7304, 0.5422], ["Br", "2i", 0.0517, 0.2246, 0.7032], ["Br", "2i", 0.3302, -0.006, 0.2869], ["Br", "2i", 0.4769, 0.7454, 0.8895], ["Br", "2i", 0.3384, 0.4632, 0.866]], "relaxed_in": "r²SCAN+rVV10", "starting_structure": "a calculated one from the Alexandria database"}, "values": {"sites": {"Se": {"Vzz_1e21_V_per_m2": -23.7, "asymmetry": 0.32}, "I1": {"Vzz_1e21_V_per_m2": 153, "asymmetry": 0.22, "isotope": "127I", "quadrupole_coupling_size_MHz": 2540, "highest_NQR_line_MHz": 755}, "I2": {"Vzz_1e21_V_per_m2": 172, "asymmetry": 0.0, "isotope": "127I", "quadrupole_coupling_size_MHz": 2863, "highest_NQR_line_MHz": 859}, "Br1": {"Vzz_1e21_V_per_m2": 32.2, "asymmetry": 0.68, "Vzz_axis": "towards a neighbouring I", "isotope": "79Br", "quadrupole_coupling_size_MHz": 240, "highest_NQR_line_MHz": 129}, "Br2": {"Vzz_1e21_V_per_m2": 81.8, "asymmetry": 0.02, "Vzz_axis": "towards a neighbouring Se", "isotope": "79Br", "quadrupole_coupling_size_MHz": 610, "highest_NQR_line_MHz": 305}, "Br3": {"Vzz_1e21_V_per_m2": 90.4, "asymmetry": 0.05, "Vzz_axis": "towards a neighbouring Se", "isotope": "79Br", "quadrupole_coupling_size_MHz": 674, "highest_NQR_line_MHz": 337}, "Br4": {"Vzz_1e21_V_per_m2": 39.4, "asymmetry": 0.4, "Vzz_axis": "towards a neighbouring I", "isotope": "79Br", "quadrupole_coupling_size_MHz": 294, "highest_NQR_line_MHz": 151}, "Br5": {"Vzz_1e21_V_per_m2": 82.7, "asymmetry": 0.11, "Vzz_axis": "towards a neighbouring Se", "isotope": "79Br", "quadrupole_coupling_size_MHz": 617, "highest_NQR_line_MHz": 309}}}, "ground_state": {"method": "r²SCAN+rVV10", "program": "dft", "energy_above_hull_meV_per_atom": 29, "magnetic_order": "none"}, "notes_on_the_results": {"notes": ["By Löwdin's projections, Br2's p orbital along the axis of Vzz holds 1.20 electrons, and the two across it 1.94 each on average; Br3's p orbital along the axis of Vzz holds 1.15 electrons, and the two across it 1.93 each on average; Br5's p orbital along the axis of Vzz holds 1.20 electrons, and the two across it 1.93 each on average. These counts move charge from anions to cations, so they compare only between sites with like neighbours, and to about 0.03 electron. In our tests such counts followed large changes of a gradient, but not always those of about 10%.", "The remaining notes are on the crystal's structure and ground state.", "The crystal's relaxation moved far from the starting structure.", "In our tests on crystals of molecules, so narrow a gap in r²SCAN+rVV10 was typically 25 to 40% narrower than HSE06's, which may itself be too narrow."]}, "run_times": {"this_property": ["r²SCAN+rVV10 single point with electric field gradients (14 atoms, 96 k-points): 65 s on 16 vCPUs (Intel Xeon).", "r²SCAN+rVV10 single point (14 atoms, 96 k-points): 23 s on 16 vCPUs (Intel Xeon).", "Together these used 23 vCPU-minutes."]}}